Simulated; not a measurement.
{"formula": "B4C", "space_group": "Cm", "property": "the electronic and static permittivities, Born charges and optical vibrations at Γ", "method": {"name": "the dielectric response, starting from the crystal as relaxed in HSE06", "program": "our DFT code", "run_in": "HSE06", "as_run": ["Our DFT code calculated the response to a field and the vibrations at Γ by perturbation theory in HSE06, for the relaxed crystal. The force constants come from a coarser k-mesh than usual, and are corrected by the change that r²SCAN shows between the two."], "by_quantity": ["birefringence: HSE06, of the electrons alone, at long wavelengths; in size", "refractive index: HSE06, of the electrons alone, at long wavelengths"], "in_general": "Perturbation theory gives the electronic permittivity and, except in most magnets, the Born charges. Where it can't take the ground state's functional, another stands in. Harmonic vibrations give the ions' part. Against measurements, r²SCAN's electronic permittivity was typically 5% off (HSE06's 2%), at worst 31% high or 66% low, and the top frequency 3%. Across 120 crystals, r²SCAN's static permittivity was typically 4% off below 20, and 21% above. Our DFT code gives the electrons' response and force constants. A repeat uses VASP. Our own scripts take slopes where runs give only forces or Berry phases, impose symmetry and sum rules, find the modes, and apply Gonze and Lee's formulas.", "caveats": ["Real boron carbide has mostly B₁₁C icosahedra and C–B–C chains, and is rhombohedral because the C takes different places in different icosahedra. In this ordered monoclinic model it always takes the same."]}, "notes": ["Our DFT code calculated the response to a field and the vibrations at Γ by perturbation theory in HSE06, for the relaxed crystal. The force constants come from a coarser k-mesh than usual, and are corrected by the change that r²SCAN shows between the two."], "structure": {"cell": {"a": 8.732, "b": 5.579, "c": 5.03, "beta": 118.82}, "sites": [["B", "2a", 0, 0, 0], ["B", "2a", 0.1852, 0, 0.6574], ["B", "2a", 0.3832, 0, 0.6313], ["B", "2a", 0.6938, 0, 0.8082], ["B", "4b", 0.0247, 0.1624, 0.3242], ["B", "4b", 0.1326, 0.2565, 0.1184], ["B", "4b", 0.2508, 0.2543, 0.5142], ["B", "4b", 0.3562, 0.1608, 0.3038], ["C", "2a", 0.1963, 0, 0.9951], ["C", "2a", 0.5725, 0, 0.9236], ["C", "2a", 0.8178, 0, 0.7005]], "relaxed_in": "HSE06", "starting_structure": "a calculated one from the Materials Project"}, "values": {"electronic_permittivity": 6.5, "static_permittivity": 7.6, "refractive_index": 2.55, "birefringence": 0.035, "lowest_optical_vibration_at_Γ_in_cm⁻¹": 385, "highest_vibration_at_Γ_without_the_longitudinal_shift_in_cm⁻¹": 1624, "highest_vibration_at_Γ_with_the_longitudinal_shift_in_cm⁻¹": 1656}, "notes_on_the_results": {"notes": ["Electronic permittivity ε∞, with the ions held: 6.55 along b, and from 6.39 to 6.57 in the plane of a and c, with a mean of 6.50. Well below the gap and above the vibrations, the mean gives a refractive index of 2.550, and the birefringence is 0.035.", "Born charges in e, as means over directions, with their range over an element's sites: B −0.20 to +2.41, C −1.86 to −0.70.", "Static permittivity, with the ions free and the cell held: 7.94 along b, and from 6.95 to 7.78 in the plane of a and c, with a mean of 7.56. Of the 1.06 that the ions add to the mean, 0.27 comes from the vibration at 385 cm⁻¹ (kinetic energy 94% B), 0.27 from that at 421 cm⁻¹ (98% B) and 0.09 from that at 1138 cm⁻¹ (69% B and 31% C). The polar vibrations' mean frequency, weighted by what each adds and taken over inverse squares, is 515 cm⁻¹.", "Optical vibrations at Γ, without the longitudinal shift, run from 385 to 1624 cm⁻¹, and number 42. The lowest one's kinetic energy is 94% B, and the highest one's 64% B and 36% C. With the field that a long polar wave brings, the highest frequency in any direction is 1656 cm⁻¹."]}, "run_times": {"this_calculation": ["Our DFT code, HSE06 DFPT Γ-point phonons with their ground state (15 atoms, 36 k-points): 9.2 min on 16 vCPUs (AMD EPYC).", "Our DFT code, r²SCAN DFPT Γ-point phonons with their ground state, 2 runs (15 atoms): 54 s (36 k-points) and 2.6 min (80 k-points) on 16 vCPUs (AMD EPYC).", "Our DFT code, HSE06 single point (15 atoms, 24 k-points): 6 s on 16 vCPUs (AMD EPYC).", "Our DFT code, HSE06 DFPT permittivity and Born charges with their ground state (15 atoms, 24 k-points): 2.6 min on 16 vCPUs (Intel Xeon).", "Our DFT code, HSE06 DFPT permittivity and Born charges with their ground state (15 atoms, 105 k-points, 288-point k-mesh for the field's response in a reduced basis, 3×3×3 k-mesh for the exact exchange in that response): 14 min on 32 vCPUs (AMD EPYC).", "Together these used 12 vCPU-hours."]}}